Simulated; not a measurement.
{"formula": "CaAl2Cl8", "space_group": "I4_1/acd", "property": "electric field gradients and quadrupole couplings", "method": {"name": "r²SCAN+rVV10", "program": "dft", "known_error": "In our tests on 74 crystals, 83 quadrupole couplings of various elements lay typically 10% from the measured ones, and within 25% four times in five, though small ones can be far off."}, "notes": ["The gradients are for atoms at rest. Vzz is the tensor's principal value of largest size. A coupling is the size of eQVzz/h, for the isotope's tabulated quadrupole moment Q (Stone, IAEA, INDC(NDS)-0833, 2021). A site's number counts its element's sites in the structure's order.", "The remaining notes are on the crystal's structure and ground state.", "A real form can lie above another if it is made at high pressure or temperature. DFT can also misrank two forms, as r²SCAN puts rutile above anatase, and hcp Co above bcc.", "The gap of a halide in r²SCAN+rVV10 is typically 25 to 35% too narrow, by our tests."], "caution": "The crystal's structure or ground state is in some doubt; see the notes after the results.", "structure": {"origin_choice": 2, "cell": {"a": 11.279, "c": 19.433}, "sites": [["Ca", "8a", 0, 0.25, 0.375], ["Al", "16e", 0.0248, 0, 0.25], ["Cl", "32g", 0.0866, 0.0288, 0.8386], ["Cl", "32g", 0.0913, 0.1228, 0.0066]], "relaxed_in": "r²SCAN+rVV10", "starting_structure": "a calculated one from the Materials Project"}, "values": {"sites": {"Ca": {"Vzz_1e21_V_per_m2": 1.95, "asymmetry": 0.0, "isotope": "43Ca", "quadrupole_coupling_size_MHz": 1.92, "highest_NQR_line_MHz": 0.412}, "Al": {"Vzz_1e21_V_per_m2": -1.07, "asymmetry": 0.48, "isotope": "27Al", "quadrupole_coupling_size_MHz": 3.8, "highest_NQR_line_MHz": 1.09}, "Cl1": {"Vzz_1e21_V_per_m2": 10.0, "asymmetry": 0.43, "Vzz_axis": "towards a neighbouring Al", "isotope": "35Cl", "quadrupole_coupling_size_MHz": 19.8, "highest_NQR_line_MHz": 10.2}, "Cl2": {"Vzz_1e21_V_per_m2": 10.9, "asymmetry": 0.48, "Vzz_axis": "at right angles to c (towards a neighbouring Al)", "isotope": "35Cl", "quadrupole_coupling_size_MHz": 21.6, "highest_NQR_line_MHz": 11.2}}}, "ground_state": {"method": "r²SCAN+rVV10", "program": "dft", "energy_above_hull_meV_per_atom": 9, "magnetic_order": "none"}, "notes_on_the_results": {"notes": ["By Löwdin's projections, Cl1's p orbital along the axis of Vzz holds 1.70 electrons, and the two across it 1.88 each on average; Cl2's p orbital along the axis of Vzz holds 1.70 electrons, and the two across it 1.88 each on average. These counts move charge from anions to cations, so they compare only between sites with like neighbours, and to about 0.03 electron. In our tests an imbalance of under 0.2 electron followed the gradient poorly.", "The remaining notes are on the crystal's structure and ground state.", "Another structure of this formula, one built by analogy with a form of SrAl₂Cl₈, in space group P2/c, lies 7 meV per atom below the crystal."]}, "run_times": {"this_property": ["r²SCAN+rVV10 single point with electric field gradients (44 atoms, 32 k-points): 22 s on 16 vCPUs (AMD EPYC).", "r²SCAN+rVV10 single point (44 atoms, 32 k-points): 29 s on 16 vCPUs (AMD EPYC).", "Together these used 14 vCPU-minutes."]}}